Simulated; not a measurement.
{"formula": "BaAgAu2", "space_group": "R-3m", "property": "electric field gradients and quadrupole couplings", "method": {"name": "r²SCAN", "program": "dft", "known_error": "These runs use's own PAW data, which differ from the ground state's."}, "notes": ["The gradients are for atoms at rest. Vzz is the tensor's principal value of largest size. A coupling is the size of eQVzz/h, for the isotope's tabulated quadrupole moment Q (Stone, IAEA, INDC(NDS)-0833, 2021).", "Spin–orbit coupling is left out, which can move the gradients at and beside Au. In our tests it moved some heavy elements' by next to nothing, and Bi's in Bi₂Se₃ by over half."], "caution": "Some of these results are doubtful; see the notes after them.", "values": {"sites": {"Ba": {"Vzz_1e21_V_per_m2": -6.31, "asymmetry": 0.0, "isotope": "137Ba", "quadrupole_coupling_size_MHz": 36.0, "highest_NQR_line_MHz": 18.0}, "Ag": {"Vzz_1e21_V_per_m2": 10.0, "asymmetry": 0.0}, "Au": {"Vzz_1e21_V_per_m2": 21.0, "asymmetry": 0.0, "Vzz_axis": "along c", "isotope": "197Au", "quadrupole_coupling_size_MHz": 278, "highest_NQR_line_MHz": 139}}}, "structure": {"cell": {"a": 4.746, "c": 16.275}, "sites": [["Ba", "3a", 0, 0, 0], ["Ag", "3b", 0, 0, 0.5], ["Au", "6c", 0, 0, 0.206]], "relaxed_in": "r²SCAN", "starting_structure": "a calculated one from the Alexandria database"}, "ground_state": {"method": "r²SCAN", "program": "dft", "energy_above_hull_meV_per_atom": 62, "magnetic_order": "none"}, "notes_on_the_results": {"notes": ["By Löwdin's projections in the DFT code, Au's d orbitals hold 9.76 electrons, and dxy + dx²−y² − (dxz + dyz)/2 − dz² is −0.01, with z along the axis of Vzz. These counts move charge from anions to cations, so they compare only between sites with like neighbours, and to about 0.03 electron. A positive imbalance makes Vzz more positive, but uneven p orbitals, which aren't counted, often outweigh it.", "The gradient at Au is less sure than the known error says. Those of linear gold(I) were 11 to 38% too small, and those of square-planar gold(III) up to 1.9 mm/s off, most of all where the measured one is near zero.", "At Ba and Ag, a coarser mesh of k-points may change the gradient by up to a quarter, or by 0.04 × 10²¹ V/m² where it is small."]}, "run_times": {"this_property": ["r²SCAN single point with electric field gradients (4 atoms, 11,664 k-points): 1.9 min on 4 vCPUs (Intel Xeon).", "r²SCAN single point with electric field gradients on a coarser k-mesh as a check (4 atoms, 4,500 k-points): 56 s on 4 vCPUs (Intel Xeon).", "r²SCAN single point (4 atoms, 1,960 k-points): 23 s on 4 vCPUs (AMD EPYC).", "Together these used 13 vCPU-minutes."]}}